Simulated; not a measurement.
{"formula": "PbMnO(BO3)", "space_group": "Pnma", "property": "magnetocrystalline anisotropy and orbital moments", "method": {"name": "r²SCAN with spin–orbit coupling, in the projected form, by second variation, without the spins' canting", "program": "dft", "known_error": "Our tests hardly cover such a crystal, and so don't give its error. r²SCAN has no unique form for spins that can tilt. On 60 random magnets with small cells, in the DFT code but with older PAW data and coarser k-meshes, the spin–orbit part in its multicollinear form, which we trust less, differed from the projected form's by a median of 21%, and had the other sign for 6."}, "notes": ["The anisotropy field is 2K/M, the magnetic hardness is √(K/μ₀M²), and the bound on the energy product is for a coercivity as large as that field.", "With so heavy an element, second variation can be a third off a self-consistent result.", "The anisotropy is for 0 K, and includes the dipolar energy. We haven't tested the orbital moments against measurements.", "An element's sites are numbered as they come in the structure.", "The remaining notes are on the crystal's structure and ground state.", "In our tests on oxides, the gap in r²SCAN with a U missed measured ones by 0.5 eV on average, and was about as often too wide as too narrow.", "r²SCAN+U can choose the wrong magnetic order, or give one to a crystal that really has none."], "caution": "Some of these results are doubtful; see the notes after them.", "structure": {"cell": {"a": 6.81, "b": 5.972, "c": 8.599}, "sites": [["Pb", "4c", 0.0449, 0.25, 0.3523], ["Mn", "4a", 0, 0, 0], ["B", "4c", 0.2937, 0.25, 0.7628], ["O", "4c", 0.2136, 0.25, 0.9072], ["O", "4c", 0.3936, 0.25, 0.3957], ["O", "8d", 0.1631, 0.5484, 0.1889]], "relaxed_in": "r²SCAN+U (U = 1.7 eV on Mn)", "starting_structure": "a measured one from the Crystallography Open Database"}, "values": {"anisotropy_constant_MJ_per_m3": 0.33, "anisotropy_energy_meV_per_magnetic_atom": 0.18, "easy_axis": "a", "hard_axis": "c", "direction_is_clear_of_the_known_error": null, "anisotropy_field_T": 1.6, "magnetic_hardness_parameter": 1.21, "bound_on_the_energy_product_kJ_per_m3": 57, "spin_magnetisation_T": 0.53, "orbital_moments_μB": {"spins along a": {"Mn": -0.018}, "spins along b": {"Mn": -0.012}}}, "ground_state": {"method": "r²SCAN+U", "program": "dft", "energy_above_hull_meV_per_atom": 0, "magnetic_order": "ferromagnetic"}, "notes_on_the_results": {"notes": ["These values may be far off, even in sign, since it is an insulator whose Mn has 4 of one spin's d orbitals, and none of the other's, over 80% full.", "Spin–orbit coupling is added to the collinear state by second variation. In r²SCAN the spin moments within atomic spheres are Mn 3.27, O1 0.08 μB. This calculation leaves out the U, so its moments and gap differ from the ground state's. Without spin–orbit coupling, and on a rough k-mesh, the gap is about 0.7 eV.", "The easiest direction comes out as a. Spins along b cost 0.180 meV per magnetic atom more, and along c, the hardest, 0.276. The barrier between the first two is K = 0.329 MJ/m³, to within about 0.001 from the k-points and their smearing. In our tests on insulators semilocal functionals have missed by as much as this K, so which direction is easiest is in some doubt.", "In meV per magnetic atom, the energy along b less that along a is made of +0.259 from spin–orbit coupling in second variation and −0.080 from the dipolar fields between the atoms (without a sample's shape). Half the change in each element's spin–orbit energy is Pb +0.055, Mn +0.219, B +0.000, O −0.003. That splits what two elements cause together equally between them, and would add up to the first part if second order were exact.", "Orbital moments are means over a site's atoms, projected on orthogonalised (Löwdin) atomic orbitals, in second variation, and positive where parallel to the atom's spin.", "The dipolar part is summed over the spin density of the run without spin–orbit coupling. It leaves out each atom's field on itself, taking an atom to be all the points that lie nearest to it. With touching spheres as the atoms, it would be −0.070 meV per magnetic atom, in place of −0.080.", "In its projected form, r²SCAN sees the spin density only along the direction that is being tested, so a tilt of the spins away from that direction has no exchange field. Symmetry lets the spins cant when they lie along some of these directions. The projected form leaves out the energy of that canting, which can exceed the whole anisotropy, and reverse its sign. Second variation in the multicollinear form, which includes canting but can also give an ion a false anisotropy, above all one of spin ½, would make the whole energy along b less that along a +0.138 meV per magnetic atom, in place of +0.180.", "The finest k-mesh has 432 points, with a smearing of 0.05 eV. The directions are compared by their free energies at that smearing. The PAW data and the cutoff, of 594 eV, are the defaults of the DFT code.", "The remaining notes are on the crystal's structure and ground state.", "The gap depends on the magnetic order: on the k-points of the final runs in r²SCAN+U, an order with opposed spins at +3.9 meV per Mn has a gap about 0.4 eV wider than the given order's."]}, "run_times": {"this_property": ["r²SCAN single point (28 atoms, 54 k-points, spin-polarised): 50 s on 8 vCPUs (Intel Xeon).", "NumPy and SciPy, dipolar sum over the spin density: 31 s on 8 vCPUs (Intel Xeon).", "r²SCAN single point with force-theorem magnetic anisotropy, continued from the converged state, 2 runs (28 atoms, 54 k-points, 432-point k-mesh for the non-self-consistent bands, spin-polarised): 6.3 to 7.9 min each on 8 vCPUs (Intel Xeon).", "Together these used 2.1 vCPU-hours."]}}